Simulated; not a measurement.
{"formula": "Y3Ga3AlGe2", "space_group": "P-62m", "property": "electric field gradients and quadrupole couplings", "method": {"name": "r²SCAN", "program": "dft", "known_error": "In our tests on 74 crystals, 83 quadrupole couplings of various elements lay typically 10% from the measured ones, and within 25% four times in five, though small ones can be far off."}, "notes": ["The gradients are for atoms at rest. Vzz is the tensor's principal value of largest size. A coupling is the size of eQVzz/h, for the isotope's tabulated quadrupole moment Q (Stone, IAEA, INDC(NDS)-0833, 2021)."], "caution": "Some of these results are doubtful; see the notes after them.", "values": {"sites": {"Y": {"Vzz_1e21_V_per_m2": 4.24, "asymmetry": 0.34}, "Ga": {"Vzz_1e21_V_per_m2": -3.93, "asymmetry": 0.03, "isotope": "69Ga", "quadrupole_coupling_size_MHz": 16.3, "highest_NQR_line_MHz": 8.14}, "Al": {"Vzz_1e21_V_per_m2": 0.34, "asymmetry": 0.0, "Vzz_axis": "along c", "isotope": "27Al", "quadrupole_coupling_size_MHz": 1.21, "highest_NQR_line_MHz": 0.363}, "Ge": {"Vzz_1e21_V_per_m2": -11.7, "asymmetry": 0.0, "isotope": "73Ge", "quadrupole_coupling_size_MHz": 55.2, "highest_NQR_line_MHz": 9.21}}}, "structure": {"cell": {"a": 7.163, "c": 4.109}, "sites": [["Y", "3f", 0.4042, 0, 0], ["Ga", "3g", 0.7541, 0, 0.5], ["Al", "1a", 0, 0, 0], ["Ge", "2d", "1/3", "2/3", 0.5]], "relaxed_in": "r²SCAN", "starting_structure": "a calculated one from the Alexandria database"}, "ground_state": {"method": "r²SCAN", "program": "dft", "energy_above_hull_meV_per_atom": 120, "magnetic_order": "none"}, "notes_on_the_results": {"notes": ["By Löwdin's projections, Al's p orbital along the axis of Vzz holds 0.67 electrons, and the two across it 0.73 each on average. These counts move charge from anions to cations, so they compare only between sites with like neighbours, and to about 0.03 electron. In our tests an imbalance of under 0.2 electron followed the gradient poorly.", "At Y, Ga and Ge, a coarser mesh of k-points may change the gradient by up to a quarter, or by 0.04 × 10²¹ V/m² where it is small."]}, "run_times": {"this_property": ["r²SCAN single point with electric field gradients (9 atoms, 2,880 k-points): 17 s on 16 vCPUs (AMD EPYC).", "r²SCAN single point with electric field gradients (9 atoms, 1,296 k-points): 35 s on 4 vCPUs (AMD EPYC).", "r²SCAN single point (9 atoms, 588 k-points): 24 s on 4 vCPUs (AMD EPYC).", "Together these used 8.5 vCPU-minutes."]}}